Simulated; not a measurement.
{"formula": "YbTi(PO4)2", "space_group": "C2/m", "property": "orbital make-up of the electronic states", "method": {"name": "r²SCAN+U (U = 1.4 eV on Ti), with Löwdin's projections of the states", "program": "our DFT code", "known_error": "In our tests on eleven compounds of Cr to Ni, VASP's U, which acts on other orbitals than our DFT code's, gave the d states 1 to 9 points more of the valence edge, in one made the lowest empty state another band's, and moved the d states' centre up by up to 0.4 eV and the anion's p down by up to 0.6 in the five where those were compared, while another choice of orbitals often changes a share by 10 to 60% of itself."}, "notes": ["Our DFT code projects the states on free atoms' orbitals, made orthogonal by Löwdin's method, and our own script averages over energy, so counts and shares are approximate.", "A shell's centre is the mean energy of the middle 80% of its filled states, over all its element's atoms, and its marks are the means around their 10% and 90% points. Its count includes its share of the bonds, so a formally empty shell has one too.", "What a shell has below the lowest energy that is counted, as in the 2s bands of N, O and F, is left out, so its count can be short.", "Energies are from the Fermi level, and states are counted down to −12 eV. A shell may have gaps between its marks, so its centre is a mean and needn't be a level. Weight in a distant band can pull a mark far out, and the centre too.", "The U lowers the filled states of the shell that it acts on and raises the empty ones, so these figures depend on its size.", "Densities of states are of both spins, and are converged to about 5%, except beside narrow peaks and in dips. Those at the Fermi level are averaged over about 0.1 eV, so beside a steep edge they take in its tail.", "The rest of the states lies in shells that aren't named, such as most elements' outer s, or in no orbital, as between the atoms. Most metals' empty p shells aren't projected on, so their neighbours' counts and shares take in part of that weight.", "The d shell of Yb is wide enough to take in part of the neighbours' states, so its weight in the filled states and at the Fermi level can be too high.", "These states are calculated without spin–orbit coupling, which would split Yb 4f.", "The remaining notes are on the crystal's structure and ground state.", "r²SCAN binds trivalent Yb too weakly, by about 0.6 eV for each Yb atom beyond its usual error, and divalent YbCl₂ by 0.4, in our tests against measurement. It also puts Yb's filled 4f levels too high, which narrows the gap of a compound of divalent Yb or closes it.", "r²SCAN+U can choose the wrong magnetic order, or give one to a crystal that really has none."], "caution": "The crystal's structure or ground state is in some doubt; see the notes after the results.", "values": {"filled_shells": {"Yb 5d": {"electrons_per_atom": 0.9, "centre_eV": -5.84, "lower_mark_eV": -8.8, "upper_mark_eV": -3.5}, "Yb 4f": {"electrons_per_atom": 13.4, "centre_eV": -1.31, "lower_mark_eV": -1.9, "upper_mark_eV": -0.7}, "Ti 3d": {"electrons_per_atom": 2.0, "centre_eV": -4.36, "lower_mark_eV": -8.8, "upper_mark_eV": -0.1}, "P 3p": {"electrons_per_atom": 1.0, "centre_eV": -7.51, "lower_mark_eV": -8.4, "upper_mark_eV": -5.1}, "O 2p": {"electrons_per_atom": 5.0, "centre_eV": -5.22, "lower_mark_eV": -8.5, "upper_mark_eV": -3.0}}, "states_at_the_fermi_level_per_eV_per_atom": 0.34, "mean_states_per_eV_per_atom_in_ranges_from_the_fermi_level": {"−1.5 to 0 eV": 0.61, "−0.3 to 0 eV": 0.28, "0 to 0.3 eV": 0.27, "0 to 1.5 eV": 0.058}, "shares_at_the_fermi_level_percent": {"Yb 4f": 66, "Ti 3d": 28, "O 2p": 5, "the rest": 1}, "states_at_the_fermi_level_per_eV_per_atom_of_its_element": {"Yb 5d": 0.009, "Yb 4f": 2.68, "Ti 3d": 1.14, "P 3p": 0.006, "O 2p": 0.024}}, "structure": {"cell": {"a": 7.967, "b": 5.296, "c": 6.867, "beta": 91.84}, "sites": [["Yb", "2a", 0, 0, 0], ["Ti", "2c", 0, 0, 0.5], ["P", "4i", 0.3599, 0, 0.7339], ["O", "4i", 0.237, 0, 0.5587], ["O", "4i", 0.2773, 0, 0.9289], ["O", "8j", 0.0291, 0.2586, 0.2787]], "relaxed_in": "r²SCAN+U (U = 1.4 eV on Ti)", "starting_structure": "a calculated one from the Alexandria database"}, "ground_state": {"method": "r²SCAN+U", "program": "our DFT code", "energy_above_hull_meV_per_atom": 14, "magnetic_order": "ferrimagnetic", "kind_of_order_is_decided_in_this_method": false}, "notes_on_the_results": {"notes": ["Within 1.5 eV of the Fermi level the density of states, per eV and atom and averaged over about 0.1 eV, is highest (2.48) at −1.45 eV. It stays above half of that from −1.58 to −1.27 eV, which reaches beyond those 1.5 eV. Unaveraged, it is under 0.002, as in a gap or a very light band, from about +0.25 to +1.45 eV.", "The remaining notes are on the crystal's structure and ground state.", "The electrons with a U may settle in several states, and this is the lowest that a search found in this cell.", "The ground state's Fermi level lies about 0.3 eV above a gap of about 0.3 eV, with 1 electron between them for every 12 atoms, and about 0.3 eV below a gap of about 1.2 eV, with 1 hole between them for every 12 atoms.", "The crystal comes out as a metal with its U, which suits insulators: a U favours moments, and an order of charges or orbitals that would open a gap can be missed."]}, "run_times": {"this_property": ["Our DFT code, r²SCAN+U single point with density of states (12 atoms, 320 k-points, 2,250-point k-mesh for the density of states, spin-polarised): 8.2 min on 16 vCPUs (Intel Xeon)."]}}